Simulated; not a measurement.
{"material": "Im-3m Nb(100) on Fm-3m YSb(100)", "family": "joints between two conductors", "design": {"substrate": "YSb", "film": "Nb", "fit": 1}, "method": "One abrupt interface between two stoichiometric slabs in vacuum, at 0 K, with the film strained to the substrate. Indices are on the axes of each space group's standard setting. Each crystal was relaxed beforehand in r²SCAN+rVV10 in VASP. The learned potential PET-MAD ranked its faces and endings, and with D3 chose the arrangement, and but for magnetic metals and some other magnets set the film's thinning and inner displacements and each slab's far face, which DFT holds as they are. r²SCAN+rVV10 in our DFT code (PAW, 480 eV, dipole correction) relaxed up to 6 Å on each side of the interface, and the same atoms of each slab alone, for up to three pairs of endings. The values are those of the pair with the highest work of separation less the cost of its two cuts, which is the potential's less what the bare slabs gain in DFT.", "check_against_measurements": {"summary": "The works were compared with published values for 30 pairs. The 6 pairs of solid elements, whose values rest on estimated surface energies, were 0.27 J/m² off (root mean square), but the 24 of a metal on a carbide, nitride or boride, mostly measured as liquid drops and then raised by 28% (the median by which the solid metals' calculated surface energies exceed their liquids' measured surface tensions), were 1.3 J/m² too high on average, and their differences hardly beat predicting none (1.15 against 1.26 J/m²). The work functions of 41 faces, nearly all of elements, were 0.31 eV off, and 0.11 eV too low on average. Works between other compounds, and the distance, are unchecked. About a fifth of the library was added after this comparison: most of its magnets, ordered alloys and semimetals, every crystal of over 24 atoms, and those with Pr, Nd or a noble gas.", "properties": {"work of separation": {"bar": "missed, with an error in a change of 1.18 J/m², against a bar of 0.45 and 1.44 for predicting no change", "least_change_taken_as_resolved": "1.45 J/m²"}, "contact potential": {"bar": "missed, with an error in a change of 0.41 eV, against a bar of 0.30 and 0.82 for predicting no change", "least_change_taken_as_resolved": "0.45 eV"}}}, "warnings": ["Nothing tests how far the two crystals would react in time, or whether this interface could be grown. Other faces, endings or oxygen contents can give very different values."], "caution": "Some of these results are doubtful; see the notes after them.", "substrate": {"formula": "YSb", "space_group": "Fm-3m", "lattice_lengths_A": [6.192, 6.192, 6.192], "face": "(100)", "cells_in_the_ending": 1, "outer_planes_before_relaxing": "YSb, YSb at 3.1 Å", "on_the_relaxed_bare_face": "each element's outermost atom lies at a depth of 0.0 Å for Sb and 0.2 Å for Y", "bare_work_function_eV": 4.08}, "film": {"formula": "Nb", "space_group": "Im-3m", "lattice_lengths_A": [3.294, 3.294, 3.294], "face": "(100)", "cells_in_the_ending": 1, "outer_planes_before_relaxing": "Nb, Nb at 1.6 Å", "note": "The lattice lengths are the unstrained crystal's, and the bare levels the strained film's.", "bare_work_function_eV": 3.7}, "fit": "9 cells of Nb(100) on 5 of YSb(100), with [010] along [01-3], in 95.9 Å² and 103 atoms; the film is strained by −0.9% and −0.9% in the plane and +1.3% along its normal", "values": {"work_of_separation_J_per_m2": 2.15, "shortest_distance_across_A": 2.81, "contact_potential_eV": -0.38}, "standard_errors": {}, "definitions": {"work_of_separation_J_per_m2": "The energy to part the interface into two relaxed slabs, with the film still strained.", "shortest_distance_across_A": "The shortest distance between an atom of the substrate and one of the film.", "contact_potential_eV": "The film's work function less the substrate's, on the bare faces that join."}, "search": ["the learned potential PET-MAD, with D3's dispersion, relaxed 32 placings, and has a work of separation of 2.28 J/m² for this one", "YSb ends, before relaxing and in one cell of its face, in YSb, YSb at 3.1 Å"], "other_endings": [], "bonding": "shortest distance across 2.81 Å (Nb–Sb, the film's atom first); contacts within 1.17 times their covalent radii and 0.7 Å of both atoms' shortest: Nb–Sb 18.8 per nm² at 2.81–3.51 Å, Nb–Y 12.5 per nm² at 3.06–3.61 Å", "structure": {"cell_A": [[4.379, 8.757, 0.0], [-8.757, 4.379, 0.0], [0.0, 0.0, 35.84]], "symbols": "Y Sb Y Sb Y Sb Y Sb Y Sb Y Sb Y Sb Y Sb Y Sb Y Sb Y Sb Y Sb Y Sb Y Sb Y Sb Y Sb Y Sb Y Sb Y Sb Y Sb Nb Nb Nb Nb Nb Nb Nb Nb Nb Nb Nb Nb Nb Nb Nb Nb Nb Nb Nb Nb Nb Nb Nb Nb Nb Nb Nb Nb Nb Nb Nb Nb Nb Nb Nb Nb Nb Nb Nb Nb Nb Nb Nb Nb Nb Nb Nb Nb Nb Nb Nb Nb Nb Nb Nb Nb Nb Nb Nb Nb Nb Nb Nb", "substrate_atoms": 40, "positions_from_the_learned_potential_A": [[-2.19, 6.58, 7.33], [-4.38, 4.39, 7.08], [-4.38, 4.38, 10.24], [-2.19, 6.57, 10.32], [-2.18, 6.57, 13.35], [-4.39, 4.36, 13.41], [-4.55, 4.4, 16.51], [-2.19, 6.57, 16.43], [-2.19, 10.96, 7.33], [-4.38, 8.77, 7.08], [-4.38, 8.76, 10.24], [-2.19, 10.95, 10.32], [-2.17, 10.93, 13.38], [-4.37, 8.77, 13.29], [-4.4, 8.58, 16.25], [-2.23, 10.72, 17.07], [-6.57, 6.58, 7.33], [-0.0, 0.01, 7.08], [0.0, 0.01, 10.24], [-6.57, 6.57, 10.32], [-6.57, 6.57, 13.37], [0.0, 0.0, 13.26], [-8.74, 4.38, 16.2], [-6.75, 6.56, 16.56], [2.19, 6.58, 7.33], [-0.0, 4.39, 7.08], [0.0, 4.38, 10.24], [2.19, 6.57, 10.32], [2.2, 6.58, 13.37], [-0.0, 4.37, 13.29], [0.04, 4.57, 16.27], [2.39, 6.59, 16.55], [-2.19, 2.2, 7.33], [-0.0, 8.77, 7.08], [0.0, 8.76, 10.24], [-2.19, 2.2, 10.32], [-2.2, 2.21, 13.39], [0.02, 8.79, 13.42], [0.19, 8.73, 16.51], [-2.13, 2.42, 17.07], [-2.9, 5.1, 28.76], [-3.63, 7.3, 27.26], [-5.81, 6.57, 25.59], [-3.62, 7.3, 23.91], [-5.72, 6.6, 22.28], [-3.54, 7.42, 20.65], [-5.48, 6.87, 19.06], [-1.44, 8.02, 28.76], [-2.17, 10.22, 27.26], [-4.35, 9.49, 25.59], [-2.16, 10.22, 23.91], [-4.34, 9.58, 22.29], [-2.23, 10.37, 20.51], [-4.55, 10.05, 18.9], [-4.36, 2.18, 28.76], [-5.09, 4.38, 27.26], [-7.27, 3.65, 25.59], [-5.08, 4.38, 23.91], [-7.18, 3.69, 22.27], [-4.97, 4.47, 20.44], [-7.23, 4.13, 18.9], [0.02, 3.64, 28.76], [-0.71, 5.84, 27.26], [-2.89, 5.11, 25.59], [-0.71, 5.84, 23.91], [-2.86, 5.05, 22.24], [-0.81, 5.72, 20.64], [-2.54, 5.01, 18.85], [1.48, 6.56, 28.76], [0.75, 8.76, 27.26], [-1.43, 8.03, 25.59], [0.75, 8.76, 23.91], [-1.47, 8.08, 22.24], [0.62, 8.67, 20.44], [-1.83, 8.13, 18.84], [-1.44, 0.72, 28.76], [-2.17, 2.92, 27.26], [-4.35, 2.19, 25.59], [-2.16, 2.92, 23.91], [-4.36, 2.19, 22.17], [-2.12, 2.77, 20.51], [-4.37, 2.19, 18.97], [-5.82, 6.56, 28.76], [-6.55, 8.76, 27.26], [0.03, 3.65, 25.59], [-6.54, 8.76, 23.91], [0.0, 3.55, 22.29], [-6.55, 8.76, 20.66], [0.19, 3.09, 18.9], [-4.36, 9.48, 28.76], [-5.09, 11.67, 27.26], [1.48, 6.57, 25.59], [-5.08, 11.68, 23.91], [1.38, 6.53, 22.28], [3.63, 7.31, 20.74], [1.14, 6.29, 19.06], [-7.28, 3.64, 28.76], [-8.0, 5.84, 27.26], [-1.43, 0.73, 25.59], [-8.0, 5.84, 23.91], [2.85, 9.45, 22.27], [-7.97, 5.83, 20.74], [2.88, 9.01, 18.9]], "relaxed_positions_A": [[-2.19, 6.58, 7.33], [-4.38, 4.39, 7.08], [-4.38, 4.38, 10.24], [-2.19, 6.57, 10.32], [-2.19, 6.57, 13.38], [-4.39, 4.37, 13.43], [-4.57, 4.41, 16.56], [-2.18, 6.57, 16.47], [-2.19, 10.96, 7.33], [-4.38, 8.77, 7.08], [-4.38, 8.76, 10.24], [-2.19, 10.95, 10.32], [-2.17, 10.93, 13.39], [-4.37, 8.76, 13.28], [-4.4, 8.57, 16.24], [-2.23, 10.72, 17.08], [-6.57, 6.58, 7.33], [-0.0, 0.01, 7.08], [0.0, 0.01, 10.24], [-6.57, 6.57, 10.32], [-6.57, 6.57, 13.37], [0.0, 0.01, 13.28], [-8.75, 4.38, 16.22], [-6.75, 6.58, 16.54], [2.19, 6.58, 7.33], [-0.0, 4.39, 7.08], [0.0, 4.38, 10.24], [2.19, 6.57, 10.32], [2.2, 6.58, 13.37], [-0.0, 4.38, 13.28], [0.04, 4.57, 16.25], [2.39, 6.57, 16.54], [-2.19, 2.2, 7.33], [-0.0, 8.77, 7.08], [0.0, 8.76, 10.24], [-2.19, 2.2, 10.32], [-2.2, 2.22, 13.4], [0.02, 8.78, 13.43], [0.21, 8.74, 16.56], [-2.13, 2.42, 17.08], [-2.91, 5.1, 28.8], [-3.63, 7.3, 27.31], [-5.82, 6.57, 25.64], [-3.63, 7.3, 23.96], [-5.74, 6.6, 22.33], [-3.57, 7.4, 20.7], [-5.59, 6.93, 19.08], [-1.45, 8.02, 28.8], [-2.17, 10.21, 27.31], [-4.36, 9.49, 25.64], [-2.17, 10.22, 23.96], [-4.34, 9.57, 22.35], [-2.24, 10.36, 20.57], [-4.56, 10.06, 18.91], [-4.36, 2.18, 28.8], [-5.09, 4.38, 27.31], [-7.28, 3.65, 25.64], [-5.09, 4.38, 23.96], [-7.19, 3.68, 22.32], [-4.98, 4.48, 20.5], [-7.23, 4.11, 18.98], [0.01, 3.64, 28.8], [-0.71, 5.84, 27.31], [-2.9, 5.11, 25.64], [-0.71, 5.84, 23.96], [-2.88, 5.05, 22.28], [-0.79, 5.74, 20.69], [-2.48, 5.01, 18.9], [1.47, 6.56, 28.8], [0.75, 8.76, 27.31], [-1.44, 8.03, 25.64], [0.75, 8.76, 23.96], [-1.47, 8.09, 22.28], [0.63, 8.66, 20.5], [-1.88, 8.14, 18.9], [-1.45, 0.72, 28.8], [-2.17, 2.92, 27.31], [-4.36, 2.19, 25.64], [-2.17, 2.92, 23.96], [-4.36, 2.19, 22.17], [-2.11, 2.78, 20.57], [-4.37, 2.19, 19.06], [-5.82, 6.56, 28.8], [-6.55, 8.76, 27.31], [0.02, 3.65, 25.64], [-6.55, 8.76, 23.96], [-0.01, 3.57, 22.35], [-6.56, 8.76, 20.74], [0.2, 3.08, 18.91], [-4.36, 9.48, 28.8], [-5.09, 11.67, 27.31], [1.48, 6.57, 25.64], [-5.09, 11.68, 23.96], [1.39, 6.54, 22.33], [3.63, 7.32, 20.77], [1.24, 6.21, 19.08], [-7.28, 3.64, 28.8], [-8.01, 5.84, 27.31], [-1.44, 0.73, 25.64], [-8.01, 5.84, 23.96], [2.84, 9.46, 22.32], [-7.99, 5.82, 20.78], [2.87, 9.03, 18.97]], "largest_force_eV_per_A": 0.043}, "notes_on_the_results": {"warnings": ["YSb has few states at its Fermi level, which its faces, strain or doping can therefore move, and it's calculated without spin–orbit coupling."]}, "run_times": ["structure search with the learned potential PET-MAD and D3 (103 atoms): 101 s on 16 vCPUs (AMD EPYC).", "r²SCAN+rVV10 relaxation of a slab in our DFT code, 3 runs (40 to 103 atoms): 45 to 260 s each on 16 vCPUs (Intel Xeon).", "r²SCAN+rVV10 single point of a slab in our DFT code (103 atoms): 377 s on 60 vCPUs (Intel Xeon).", "r²SCAN+rVV10 single point of a slab in our DFT code, 2 runs (40 to 63 atoms): 38 to 219 s each on 16 vCPUs (AMD EPYC, Intel Xeon)."]}